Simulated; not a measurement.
{"formula": "LaRu2B2", "space_group": "I4/mmm", "property": "Bader charges", "method": {"name": "r²SCAN, with Bader's analysis of the density", "program": "our DFT code", "known_error": "In our tests on over 100 crystals, our DFT code's and VASP's mean charges of an element differed by 0.01 e in the median, and by about 0.3 e at most, in perchlorates, where our DFT code's match a calculation with all the electrons."}, "notes": ["A Bader charge is not an oxidation state: in a salt it's usually smaller, and in an alloy it also counts how the atoms share the space.", "Our own script averages the atoms' charges, and gives any maximum of the density on a bond between two like atoms of a non-metal or metalloid to those atoms.", "Electrons between the atoms, as in an electride, count as an atom's unless the density has a maximum there."], "structure": {"cell": {"a": 4.031, "c": 9.898}, "sites": [["La", "2a", 0, 0, 0], ["Ru", "4d", 0, 0.5, 0.25], ["B", "4e", 0, 0, 0.3123]], "relaxed_in": "r²SCAN", "starting_structure": "a calculated one from the Alexandria database"}, "values": {"mean_charges_e": {"La": 1.63, "Ru": -0.45, "B": -0.36}, "mean_basin_volumes_Å3": {"La": 21.8, "Ru": 17.8, "B": 11.5}}, "ground_state": {"method": "r²SCAN", "program": "our DFT code", "energy_above_hull_meV_per_atom": 63, "magnetic_order": "none"}, "notes_on_the_results": {"notes": ["The remaining notes are on the crystal's structure and ground state.", "The crystal lies 63 meV per atom above another structure of this formula, one built by analogy with a form of PrRu₂B₂, in space group Fddd."]}, "run_times": {"this_property": ["Our DFT code, r²SCAN single point with Bader charges (5 atoms, 1,125 k-points): 18 s on 4 vCPUs (Intel Xeon)."]}}